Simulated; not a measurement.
{"what": "Modifying a surface, as before an etch: added F, on bare GaAs(110)", "coverage": "2 F atoms in the cell, which is 1.5 per nm², or 1/3 for each (1×1) cell of the unreconstructed face", "series": "The coverage changes, through 2, 4, 6, 8, 12, 16, 18, 24 and 30 in the cell.", "method": "Plane-wave PAW DFT in our DFT code, with a smooth cutoff centred on 570 eV, a Γ-centred 3×3 mesh, a dipole correction, and Gaussian smearing of 0.02 eV, extrapolated to zero. Slabs and gases were relaxed in r²SCAN+rVV10. RPBE, rev-vdW-DF2 and HSE06 are single points on the r²SCAN+rVV10 structures and lattice, and of those only rev-vdW-DF2 has dispersion. The cell keeps the untreated lattice, so a modified layer can be strained. Energies have no zero-point, thermal or spin–orbit terms, and none is a barrier. Each slab's energy had a search for lower electronic states, spin-polarised ones included (a lighter one in HSE06). Each gas is the lowest of a few shapes, in each functional's own lowest spin, which needn't be the measured ground state.", "starting_surface": "Ga₃₀As₃₀, over 135.3 Å². The slab was cut from the bulk crystal, with 5 atomic layers and a bare, relaxed back. The lowest 2 are held.", "search": "Basin hopping with short anneals, on the learned potentials PET-MAD-XS and PET-MAD-S (1.6), which have no spin, tried 4,804 structures, with the added atoms on the surface, in its bonds and beneath it. The lowest structures on like materials, at a neighbouring coverage (after a further search) and with other added elements were also tried here, first on a learned potential. The surface's own atoms could move, but none was added or lost. A structure didn't count if a molecule had come off, if two like added atoms had bonded, if one lay among the held atoms, or if it stood over 6 Å above the starting top. DFT calculated 16 of them and relaxed 7, with PET-MAD-S choosing the optimiser's steps. The lowest in this cell needn't be the real surface's form, nor one that it can reach.", "known_errors": "This kind's check against measurements passed for structures, and missed for energies and levels. In r²SCAN+rVV10, 25 bond lengths of adatoms on metals, Si and Ge were off by a mean 1.3% (0.03 Å), and the commonest site was right in all 30 layers, though for I on Ni(100) the lowest structure was a rebuilt one, and not the measured overlayer. It overbound H, O, Cl and I on metals by a mean 12% of the bond to the free atom (0.41 eV in 14 cases, against a mark of 8%), and by 28% in the four with a halogen. On those 14, rev-vdW-DF2 erred by 12% and RPBE by 5%. They take the lowest calculated coverage, which can be below the measured one. In r²SCAN+rVV10, eight changes of a work function, ionisation energy or electron affinity were off by a mean 38% (0.51 eV, against a mark of 25%), and 11 of 12 measured signs were right. The largest error was 87% (2.6 eV), for O on diamond, where the search found a rebuilt layer that the real surface needn't have. No binding energy was checked on a semiconductor. Against nine measured enthalpies of reactions among main-group gases, the bare electronic energies were off by a mean 2% (0.16 eV) in r²SCAN+rVV10, 8% in RPBE, 5% in rev-vdW-DF2 and 2% in HSE06. Against four of tungsten's fluorides, which also lack spin–orbit coupling, r²SCAN+rVV10 overbound by a mean 7% (0.9 eV). Removal energies haven't been checked against measurements, and aren't etch rates. They can jump by several eV between coverages, with how well the hole heals. Of about 1,600 whose remaining atoms another calculation also reached, a fifth were over 10% lower with the rest in its lowest known form. RPBE's removal energies can be far below the others'. In one test each on Si, TiN and HfO₂, relaxing the slabs in RPBE at its own volume raised them by 1, 5 and 19% (up to 0.65 eV), which closed under a fifth of that difference. A second search, twice as hard and from another seed, ended over 0.05 eV a cell above or below the first in 3 of 78 plain overlayers, and in 33 of 76 rebuilt layers. Those 33 differed by a median 3% of the mean reaction energy (0.04 eV), and four by over 10%. On the same structures and one k-point, VASP differed from our DFT code by a mean 0.7% in both 173 reaction energies (0.01 eV) and 100 removal energies (0.03 eV). Lower structures can still have been missed. A rebuilt layer's shift of levels depends on the structure that its search ended in, which all the methods share. In 76 such layers a second search moved it by a mean 22% (0.24 eV) in r²SCAN+rVV10, and by up to 2 eV, with a change of sign. It moved 78 plain overlayers' shifts by a mean 4%, and seven of those by 0.05 to 0.5 eV.", "lowest_structure_in_r²SCAN+rVV10": "Back bonds broken in the cell: 4. Added atoms that lie beneath a neighbour: 0. Atoms other than H, N, O, S and halogens that lie over 1.2 Å from the starting places that they best match: 1 As (up to 3.0 Å) and 1 Ga (up to 1.7 Å). New bonds among the surface's own atoms: 1 Ga–Ga and 2 As–As.", "reaction_energies_eV (negative is downhill)": [{"reaction": "1/2 F₂(g) → F(surface)", "mean_from_the_starting_surface": {"r²SCAN+rVV10": -3.26, "RPBE": -2.85, "rev-vdW-DF2": -3.11, "HSE06": -3.08}, "methods_on_its_sign": "they agree"}, {"reaction": "F(g) → F(surface)", "mean_from_the_starting_surface": {"r²SCAN+rVV10": -4.12, "RPBE": -3.83, "rev-vdW-DF2": -4.29, "HSE06": -3.85}, "methods_on_its_sign": "they agree"}, {"reaction": "HF(g) → F(surface) + 1/2 H₂(g)", "mean_from_the_starting_surface": {"r²SCAN+rVV10": -0.44, "RPBE": -0.15, "rev-vdW-DF2": -0.4, "HSE06": -0.17}, "methods_on_its_sign": "they agree"}], "taking_off_an_atom": {"about": "The energy to take one atom of the surface into the gas, alone or with ligands from within 5 Å. PET-MAD-S ranked up to 12 unlike atoms that have enough within that reach, mostly with only their own and the nearest others, and DFT relaxed what the easiest of those left behind. That had no further search, so each value is an upper bound on its reaction's energy in this cell. A lone atom was taken from a modified site. Bonds and moves are net changes, since a like atom can drop into the hole. Only these products were tried.", "from_this_surface": [{"leaves_as": "GaF(g)", "its_unpaired_electrons_in_r²SCAN+rVV10": 0, "energy_eV": {"r²SCAN+rVV10": 2.22, "RPBE": 0.82, "rev-vdW-DF2": 1.48, "HSE06": 1.72}, "methods_on_the_sign": "they agree", "bonds_cut": {"Ga–Ga": 1, "As–Ga": 1, "Ga–F": 2}, "net_bonds_gained_by_the_rest": {"As–Ga": 1}, "its_ligands": "It had 1 of its 1 ligand, but by the net change it left 1 of those behind, and took 1 from other atoms.", "atoms_tried": 8, "largest_move_of_the_rest_Å": 1.33}], "from_the_starting_surface": [{"leaves_as": "Ga(g)", "its_unpaired_electrons_in_r²SCAN+rVV10": 1, "energy_eV": {"r²SCAN+rVV10": 5.01, "RPBE": 3.89, "rev-vdW-DF2": 4.36, "HSE06": 4.7}, "methods_on_the_sign": "they agree", "bonds_cut": {"As–Ga": 3}, "net_bonds_gained_by_the_rest": {"As–As": 1}, "atoms_tried": 2, "largest_move_of_the_rest_Å": 1.27}]}, "the_modified_layer": {"about": "All in r²SCAN+rVV10, as means over each group. For the surface's own atoms, two numbers are the values before and after the modification. Bonds are judged by distance. A back bond joins two of the starting surface's atoms, other than H and terminal groups, and counts as broken once it's 25% longer or another atom has gone into it. ICOHP (more negative for a stronger covalent bond, and not a bond energy) and the bond order ICOBI come from our DFT code's own, still provisional projection, and compare only between bonds of the same elements. Bader's charges are left out where their basins are in doubt. Löwdin's depend on the projection, and show only trends.", "added_atoms": [{"atoms": "1 F, bonded to 2 Ga", "height_over_those_Å": 0.93, "Bader_charge_e": -0.77, "Löwdin_charge_e": -0.43, "F–Ga": {"length_Å": 1.924, "range_Å": [1.9, 1.95], "ICOHP_eV": -4.31, "ICOBI": 0.41}}, {"atoms": "1 F, bonded to 1 Ga", "height_over_those_Å": 1.24, "Bader_charge_e": -0.75, "Löwdin_charge_e": -0.51, "F–Ga": {"length_Å": 1.765, "ICOHP_eV": -6.67, "ICOBI": 0.66}}], "lowest_and_highest_added_atom_over_the_starting_top_Å": [0.55, 1.1], "mean_distance_to_the_nearest_like_added_atom_Å": {"F": 2.77}, "the_surface's_atoms": [{"atoms": "1 Ga, bonded to 1 F of the added atoms", "rise_Å": 0.06, "Bader_charge_e": [0.68, 0.72], "change_of_Löwdin_charge_e": 0.26, "back_bonds_an_atom": {"before": 3.0, "kept": 1.0, "broken": 2.0, "new": {"Ga": 1.0}}, "kept_back_bonds": {"to": "As", "length_Å": [2.417, 2.412], "ICOHP_eV": [-5.55, -5.69], "ICOBI": [0.987, 0.944]}}, {"atoms": "1 Ga, bonded to 2 F of the added atoms", "rise_Å": 0.53, "Bader_charge_e": [0.68, 1.31], "change_of_Löwdin_charge_e": 0.48, "back_bonds_an_atom": {"before": 3.0, "kept": 2.0, "broken": 1.0}, "kept_back_bonds": {"to": "As", "length_Å": [2.415, 2.423], "ICOHP_eV": [-5.4, -5.27], "ICOBI": [0.914, 0.832]}}], "broken_back_bonds_in_the_cell": 4}, "levels_eV": {"about": "The edges are the highest filled and lowest empty levels on the mesh, from the vacuum over the top face. The whole slab's are often states of its untreated back, so the upper half's take only levels with a third or more of their weight above about the starting slab's middle, and can jump by 1 eV or more as a level crosses that share. They are a thin slab's, which may be surface states, and aren't the bulk's ionisation energy or electron affinity.", "edges": {"r²SCAN+rVV10": {"before": {"whole_slab": [-5.17, -4.08], "upper_half": [-5.17, -4.08]}, "after": {"whole_slab": [-5.47, -4.32], "upper_half": [-5.47, -4.32]}}, "HSE06": {"before": {"whole_slab": [-5.33, -3.91], "upper_half": [-5.33, -3.91]}, "after": {"whole_slab": [-5.65, -4.16], "upper_half": [-5.65, -4.16]}}}, "rise_of_the_vacuum_level_over_the_held_atoms'_potential": {"r²SCAN+rVV10": 0.27, "RPBE": 0.26, "rev-vdW-DF2": 0.27, "HSE06": 0.29}}, "other_structures": {"others_that_r²SCAN+rVV10_relaxed_to_within_0.01_to_0.2_eV_a_cell": 1, "some_with_other_sites_or_bonds (which needn't be the next lowest)": [{"r²SCAN+rVV10_energy_above_this_one_eV_a_cell": 0.29, "added_atoms": "1 F bonded to 1 As; 1 F bonded to 1 Ga. Broken bonds of the surface's own: 0."}]}, "structure": {"about": "Relaxed in r²SCAN+rVV10, in Cartesian Å, and without its 36 deepest atoms.", "cell": [[11.98, 0.0, 0.0], [0.0, 11.295, 0.0], [0.0, 0.0, 28.0]], "added": ["F 7.20 4.25 11.56", "F 9.05 6.24 11.01"], "others": ["As 5.86 7.32 10.50", "As 9.98 1.58 10.49", "As 5.96 1.57 10.47", "As 2.01 1.57 10.45", "As 0.27 5.24 10.40", "As 1.88 7.12 10.39", "Ga 7.38 5.49 10.32", "Ga 10.45 6.76 9.85", "Ga 3.95 6.05 9.82", "Ga 7.97 0.41 9.81", "Ga 11.98 0.41 9.78", "Ga 3.99 0.36 9.75", "Ga 9.98 2.79 8.35", "Ga 6.03 2.78 8.31", "Ga 5.97 8.39 8.30", "Ga 2.03 2.74 8.28", "As 8.01 4.27 8.28", "Ga 1.95 8.39 8.27", "As 4.01 4.21 8.25", "As 7.95 9.85 8.25", "As 3.96 9.80 8.22", "Ga 9.97 8.49 8.21", "As 11.98 9.87 8.20", "As 0.05 4.19 8.18"]}, "run_times": ["r²SCAN+rVV10 relaxation of the starting surface in our DFT code, with other functionals' single points (60 atoms): 781 s on 16 vCPUs (AMD EPYC).", "r²SCAN+rVV10 relaxations of a gas in our DFT code, with other functionals' single points, 6 runs (1 to 2 atoms): 29 to 1,851 s each on 8 vCPUs (AMD EPYC, Intel Xeon).", "relaxations with the treatment undone, on the learned potential PET-MAD-S (1.6): 21 s on 16 vCPUs (AMD EPYC 9755).", "r²SCAN+rVV10 relaxations of the surfaces that products leave behind, in our DFT code, with other functionals' single points, 3 runs (59 to 60 atoms): 2,121 to 2,627 s each on 16 vCPUs (AMD EPYC, AMD EPYC 9755, Intel Xeon).", "HSE06 single points in our DFT code, from r²SCAN+rVV10's states (60 atoms): 89 s on one H200.", "basin hopping on the learned potentials PET-MAD-XS and PET-MAD-S (1.6), 3 runs (62 atoms): 404 to 634 s each on 16 vCPUs (AMD EPYC, Intel Xeon).", "r²SCAN+rVV10 relaxations of a coverage's candidates in our DFT code, with other functionals' single points (62 atoms): 5,009 s on 16 vCPUs (Intel Xeon).", "relaxations with a learned potential, and not DFT, 3 runs (62 atoms): 1 to 2 s each on one shared H100.", "HSE06 single points in our DFT code, from r²SCAN+rVV10's states (62 atoms): 6,014 s on 32 vCPUs (AMD EPYC 9755).", "HSE06 single points in our DFT code, from r²SCAN+rVV10's states (60 atoms): 60 s on one H100."]}